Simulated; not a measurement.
{"formula": "C26H36Cd2N2S6", "space_group": "P-1", "property": "relaxed structure and formation energy", "method": {"name": "r²SCAN+rVV10", "program": "dft", "known_error": "On molecular and organic crystals with hydrogen in our tests, none with a Hubbard U, it put 14 formation energies 0.1 eV per atom below their measured enthalpies, and made volumes 5% too small, on average. Its competing phases and elements may have used one too. Put on one zero, their energies agreed within 0.13 meV per atom in nine of ten, but about one magnetic run in fifty ended in another state."}, "notes": ["The hull is built from a list of measured and predicted phases of these elements, in the same method. Most of those were relaxed by a learned potential and then loosely by DFT, which in a few left the potential's cell as it was.", "The formation energy leaves out zero-point energy, which matters with so much hydrogen.", "An organic compound can lie far above the hull and still keep, since its bonds change only over high barriers.", "The groups are judged by their atoms' distances, and leave out bonds to metals.", "A label such as H1 counts that element's sites, in the structure's order.", "Our list of phases has no other structure of this formula, so none was compared.", "The gap in r²SCAN+rVV10 is typically 20 to 30% too narrow, by our tests."], "caution": "Some of these results are doubtful; see the notes after them.", "values": {"formation_energy_eV_per_atom": -0.084, "energy_above_hull_meV_per_atom": 146, "cohesive_energy_eV_per_atom": 4.46, "band_gap_eV": 2.88, "gap_is_direct": true, "least_direct_gap_eV": 2.88, "density_g_per_cm3": 1.66, "volume_Å3_per_atom": 11.01, "magnetic_order": "none", "covalent_groups_of_non_metals_per_formula_unit": {"C4H12N": 2, "C6H4S2": 3}, "dimensions_of_bonding": 3, "is_polar": false, "nearest_neighbours_Å": {"H–C": 1.08, "C–C": 1.39, "N–C": 1.49, "C–S": 1.76, "Cd–S": 2.5}, "neighbours": {"N": "4 C (2 at 1.49 and 2 at 1.50 Å)", "H1, H2, H3, H4, H5, H6, H7, H8, H9, H10, H11, H12, H13, H14, H15, H16, H17 and H18": "1 C at 1.08 to 1.09 Å", "Cd": "4 S at 2.50 to 2.64 Å [CdS₄ tetrahedron, angles 92 to 122°]", "C1, C4, C6 and C7": "3 H at 1.09 Å and 1 N at 1.49 to 1.50 Å", "C2, C3, C8, C9, C11 and C13": "1 H at 1.08 to 1.09 Å and 2 C at 1.39 to 1.41 Å (C–C–C 121 to 122°)", "C5, C10 and C12": "2 C at 1.40 to 1.41 Å (117 to 118° apart) and 1 S at 1.76 to 1.77 Å", "S1 and S3": "1 C at 1.76 to 1.77 Å and 1 Cd at 2.50 to 2.51 Å (C–S–Cd 100 to 102°)", "S2": "1 C at 1.77 Å and 2 Cd at 2.58 and 2.64 Å"}, "shortest_distances_of_other_pairs_Å": {"Cd–Cd": 3.62}, "lowest_mixture_of_other_formulas": [{"formula": "CH4", "space_group": "I-43m", "share_of_atoms": 0.486, "formation_energy_eV_per_atom": -0.258, "structure_is_from": "the Materials Project"}, {"formula": "C", "share_of_atoms": 0.264}, {"formula": "(NH4)2S5", "space_group": "P2_1/c", "share_of_atoms": 0.156, "formation_energy_eV_per_atom": -0.3, "structure_is_from": "the Materials Project"}, {"formula": "CdS", "space_group": "P6_3mc", "share_of_atoms": 0.056, "formation_energy_eV_per_atom": -0.786, "structure_is_from": "the Materials Project"}, {"formula": "(NH4)2S", "space_group": "Fm-3m", "share_of_atoms": 0.038, "formation_energy_eV_per_atom": -0.377, "structure_is_from": "OQMD"}], "energy_above_that_mixture_meV_per_atom": 146}, "structure": {"cell": {"a": 8.664, "b": 9.319, "c": 11.225, "alpha": 105.24, "beta": 107.44, "gamma": 102.08}, "sites": [["N", "2i", 0.1419, 0.0478, 0.2813], ["H", "2i", 0.0521, 0.8782, 0.8257], ["H", "2i", 0.0116, 0.1878, 0.8032], ["H", "2i", 0.1059, -0.0281, 0.7177], ["H", "2i", 0.0283, 0.8972, 0.0805], ["H", "2i", 0.0386, 0.2235, 0.3509], ["H", "2i", 0.1229, 0.4206, 0.1917], ["H", "2i", 0.1342, 0.501, 0.8345], ["H", "2i", 0.1941, 0.8472, 0.185], ["H", "2i", 0.1132, 0.9517, 0.427], ["H", "2i", 0.2471, 0.1501, 0.4914], ["H", "2i", 0.2507, 0.5959, 0.4593], ["H", "2i", 0.3348, 0.8067, 0.7726], ["H", "2i", 0.2278, 0.1547, 0.1584], ["H", "2i", 0.3124, 0.2719, 0.3309], ["H", "2i", 0.3686, 0.7229, 0.9648], ["H", "2i", 0.3219, 0.9945, 0.4225], ["H", "2i", 0.4446, 0.6462, 0.3459], ["H", "2i", 0.386, 0.111, 0.2742], ["Cd", "2i", 0.4031, 0.3669, 0.829], ["C", "2i", -0.0052, 0.1101, 0.2716], ["C", "2i", 0.069, 0.455, 0.1072], ["C", "2i", 0.0764, 0.5002, 0.9078], ["C", "2i", 0.0844, 0.8891, 0.1782], ["C", "2i", 0.1477, 0.4541, 0.0152], ["C", "2i", 0.2119, 1.0354, 0.4161], ["C", "2i", 0.2773, 0.1547, 0.2598], ["C", "2i", 0.3599, 0.5532, 0.4775], ["C", "2i", 0.407, 0.8929, 0.8719], ["C", "2i", 0.3858, 0.4711, 0.5663], ["C", "2i", 0.4273, 0.8449, 0.9812], ["C", "2i", 0.4788, 0.0497, 0.8887], ["C", "2i", 0.4707, 0.581, 0.4128], ["S", "2i", 0.2351, 0.4341, 0.6397], ["S", "2i", 0.3243, 0.3835, 0.0348], ["S", "2i", 0.4504, 0.1082, 0.7481]], "relaxed_in": "r²SCAN+rVV10", "before_relaxation": {"source": "a measured one from the Crystallography Open Database", "space_group": "P-1", "cell": {"a": 8.702, "b": 9.627, "c": 11.495, "alpha": 98.07, "beta": 106.5, "gamma": 108.96}, "sites": [["N", "2i", 0.1957, 0.0338, 0.2994], ["H", "2i", 0.0065, 0.8953, 0.7632], ["H", "2i", 0.0075, 0.1605, 0.8212], ["H", "2i", 0.0334, 0.0074, 0.6657], ["H", "2i", 0.0605, 0.9568, 0.108], ["H", "2i", 0.098, 0.1764, 0.3783], ["H", "2i", 0.1129, 0.4301, 0.1844], ["H", "2i", 0.1175, 0.4857, 0.8396], ["H", "2i", 0.1836, 0.8618, 0.1629], ["H", "2i", 0.1941, 0.8596, 0.3864], ["H", "2i", 0.2614, 0.0145, 0.4822], ["H", "2i", 0.2658, 0.58, 0.4501], ["H", "2i", 0.282, 0.8499, 0.8065], ["H", "2i", 0.3156, 0.1756, 0.2045], ["H", "2i", 0.3238, 0.2654, 0.3301], ["H", "2i", 0.3421, 0.741, 0.9768], ["H", "2i", 0.3932, 0.9833, 0.4097], ["H", "2i", 0.4448, 0.6065, 0.3277], ["H", "2i", 0.4528, 0.168, 0.3368], ["Cd", "2i", 0.4069, 0.3834, 0.8443], ["C", "2i", 0.0492, 0.0771, 0.3141], ["C", "2i", 0.065, 0.4598, 0.1061], ["C", "2i", 0.0676, 0.4918, 0.9077], ["C", "2i", 0.104, 0.9118, 0.1774], ["C", "2i", 0.1326, 0.4516, 0.0138], ["C", "2i", 0.2713, 0.9683, 0.4025], ["C", "2i", 0.337, 0.171, 0.2938], ["C", "2i", 0.3652, 0.5461, 0.4712], ["C", "2i", 0.3745, 0.9136, 0.8886], ["C", "2i", 0.397, 0.4848, 0.5705], ["C", "2i", 0.4091, 0.8509, 0.9866], ["C", "2i", 0.4654, 0.0627, 0.902], ["C", "2i", 0.4682, 0.5613, 0.4008], ["S", "2i", 0.259, 0.4644, 0.6648], ["S", "2i", 0.3181, 0.3838, 0.0331], ["S", "2i", 0.4202, 0.1445, 0.7741]]}}, "measured": ["The calculation began from the structure of COD 7025268 (Turner et al., Dalton Transactions, 2010, doi:10.1039/b926156g)."], "notes_on_the_results": {"notes": ["DFT reaches this structure both by itself and after a learned potential has taken the relaxation's first steps. No distortion of lower symmetry was looked for, except any that an order of spins or orbitals brings, so the crystal may be unstable against one.", "The crystal's relaxation moved far from the starting structure.", "Its volume ends 6% smaller than in the measured structure from which it began.", "Through its 4 S, Cd shares an edge with 1 Cd. That count leaves out N and C.", "The formation energy is relative to N₂ molecules, H₂ molecules, hcp Cd, graphite and orthorhombic S₈.", "No moments survive from a start with parallel spins.", "The band gap is direct, at the zone-boundary point k = (−0.5, 0.5, 0.5). The conduction bands are as low at the zone-boundary point k = (0, 0.5, 0), to within 0.01 eV. Here k is in the reciprocal axes of the conventional cell."]}, "run_times": {"relaxation_and_ground_state": ["The learned potential PET-MAD, first guess at the structure, which DFT may not use (72 atoms): 55 s on 4 vCPUs (Intel Xeon).", "r²SCAN+rVV10 single point, 2 runs (72 atoms, 12 k-points, spin-polarised): 17 s each on 16 vCPUs (AMD EPYC).", "r²SCAN+rVV10 relaxation, 4 runs (72 atoms): from 13 s (12 k-points, 2 steps) to 45 s (12 k-points, 12 steps) on 16 vCPUs (AMD EPYC), summing to 2.4 min.", "r²SCAN+rVV10 single point with band energies, 2 runs (72 atoms, 12 k-points): 24 s (bands at 38 k-points) and 37 s (bands at 69 k-points) on 16 vCPUs (AMD EPYC).", "Together these used 67 vCPU-minutes."]}}